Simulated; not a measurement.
{"formula": "Eu2UF8", "space_group": "I4/mmm", "property": "band gap", "method": {"name": "HSE06, without phonons or spin–orbit coupling", "program": "our DFT code", "known_error": "In our tests on three rock-salt chalcogenides of divalent europium, HSE06's gap was 1 to 1.5 eV narrower than the measured one, and we have no test on its other compounds."}, "notes": ["With divalent europium this gap depends on the code: VASP's is usually about 0.3 eV narrower than our DFT code's.", "HSE06 with spin–orbit coupling isn't set up here for magnets.", "Spin–orbit coupling, which is left out, splits a partly filled f shell, and may change this gap markedly.", "Coordinates of k are in the reciprocal axes of the conventional cell.", "The remaining notes are on the crystal's structure and ground state.", "r²SCAN puts Eu's filled 4f levels too high, which narrows the gap of a compound of divalent Eu or closes it, and its volume can be 5% too small.", "The ground state's moments on uranium are the spins alone, without the orbital moments that spin–orbit coupling brings. The real moments on uranium, and their order, may be quite different, or they may vanish.", "r²SCAN+U can choose the wrong magnetic order, or give one to a crystal that really has none."], "caution": "Some of these results are doubtful; see the notes after them.", "structure": {"cell": {"a": 5.761, "c": 11.27}, "sites": [["Eu", "4d", 0, 0.5, 0.25], ["U", "2a", 0, 0, 0], ["F", "16m", 0.2306, 0.2306, 0.1295]], "relaxed_in": "r²SCAN+U (U = 1 eV on uranium)", "starting_structure": "a calculated one, made by putting other elements into a structure from the Materials Project or the Crystallography Open Database and relaxing it with the learned potential PET-OMat"}, "values": {"band_gap_eV": 0.12, "gap_type": "direct", "valence_top_at": "zone-boundary point k = (0.5, 0.5, 0)", "conduction_bottom_at": "zone-boundary point k = (0.5, 0.5, 0)", "least_direct_gap_eV": 0.12, "band_gap_with_spin_orbit_eV": null, "sizes_of_the_largest_moments_within_atomic_spheres_μB": {"Eu": 6.67, "U": 2.01}}, "ground_state": {"method": "r²SCAN+U", "program": "our DFT code", "energy_above_hull_meV_per_atom": 71, "band_gap_eV": 0.0, "band_gap_with_spin_orbit_eV": 0.0, "magnetic_order": "ferromagnetic", "kind_of_order_is_decided_in_this_method": false}, "notes_on_the_results": {"notes": ["Both edges belong to the majority spin.", "The valence bands are as high at Γ, to within 0.01 eV.", "HSE06's state is the lower of two that were found with the d or f orbitals filled differently, by 16 meV per atom.", "The remaining notes are on the crystal's structure and ground state.", "The magnetic order is undecided, since the lowest states are too close to rank with confidence.", "The ground state's Fermi level lies less than 0.1 eV below a gap of about 1.9 eV, with 1 hole between them for every 11 atoms.", "The crystal comes out as a metal with its U, which suits insulators: a U favours moments, and an order of charges or orbitals that would open a gap can be missed."]}, "run_times": {"this_property": ["Our DFT code, HSE06 single point with band energies, 3 runs (11 atoms, 75 k-points, spin-polarised): from 6.2 min (bands at 9 k-points) to 23 min (bands at 14 k-points) on 16 vCPUs (AMD EPYC), summing to 43 min.", "Our DFT code, PBEsol+U single point, 6 runs (11 atoms, 16 k-points, spin-polarised): 14 to 95 s each on 4 vCPUs (Intel Xeon), summing to 4.5 min.", "Our DFT code, PBEsol+U search for the lowest filling of the orbitals (11 atoms, 16 k-points, spin-polarised, light settings): 59 s on 4 vCPUs (Intel Xeon).", "Together these used 12 vCPU-hours."]}}